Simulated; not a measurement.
{"formula": "TiNb4In", "space_group": "Cmmm", "property": "orbital make-up of the electronic states", "method": {"name": "r²SCAN, with Löwdin's projections of the states", "program": "our DFT code", "known_error": "In our tests on 61 crystals, our DFT code and VASP agreed within 0.05 eV on a centre and 1 point on a share nine times in ten, but another choice of orbitals often changes a share by 10 to 60% of itself, and typically moves a centre by 0.1 eV, or by 0.3 for an early metal's d and 0.7 for a metal's p."}, "notes": ["Our DFT code projects the states on free atoms' orbitals, made orthogonal by Löwdin's method, and our own script averages over energy, so counts and shares are approximate.", "A shell's centre is the mean energy of the middle 80% of its filled states, over all its element's atoms, and its marks are the means around their 10% and 90% points. Its count includes its share of the bonds, so a formally empty shell has one too.", "Energies are from the Fermi level, and states are counted down to −17 eV. A shell may have gaps between its marks, so its centre is a mean and needn't be a level. Weight in a distant band can pull a mark far out, and the centre too.", "Densities of states are of both spins, and are converged to about 5%, except beside narrow peaks and in dips. Those at the Fermi level are averaged over about 0.1 eV, so beside a steep edge they take in its tail.", "The rest of the states lies in shells that aren't named, such as most elements' outer s, or in no orbital, as between the atoms. Most metals' empty p shells aren't projected on, so their neighbours' counts and shares take in part of that weight.", "These states are calculated without spin–orbit coupling, which would split In 5p."], "caution": "The crystal's structure or ground state is in some doubt; see the notes after the results.", "structure": {"cell": {"a": 4.612, "b": 13.853, "c": 3.426}, "sites": [["Ti", "2a", 0, 0, 0], ["Nb", "4i", 0, 0.3239, 0], ["Nb", "4j", 0, 0.162, 0.5], ["In", "2c", 0.5, 0, 0.5]], "relaxed_in": "r²SCAN", "starting_structure": "a calculated one from the Alexandria database"}, "values": {"filled_shells": {"Ti 3d": {"electrons_per_atom": 2.8, "centre_eV": -1.26, "lower_mark_eV": -3.4, "upper_mark_eV": -0.2}, "Nb 4d": {"electrons_per_atom": 4.3, "centre_eV": -1.69, "lower_mark_eV": -3.3, "upper_mark_eV": -0.4}, "In 5s": {"electrons_per_atom": 1.1, "centre_eV": -6.3, "lower_mark_eV": -7.7, "upper_mark_eV": -2.9}, "In 5p": {"electrons_per_atom": 2.5, "centre_eV": -2.49, "lower_mark_eV": -4.9, "upper_mark_eV": -0.6}}, "states_at_the_fermi_level_per_eV_per_atom": 0.74, "mean_states_per_eV_per_atom_in_ranges_from_the_fermi_level": {"−1.5 to 0 eV": 1.31, "−0.3 to 0 eV": 0.99, "0 to 0.3 eV": 0.73, "0 to 1.5 eV": 0.76}, "shares_at_the_fermi_level_percent": {"Nb 4d": 60, "Ti 3d": 23, "In 5p": 6, "In 5s": 1, "the rest": 10}, "states_at_the_fermi_level_per_eV_per_atom_of_its_element": {"Ti 3d": 1.04, "Nb 4d": 0.67, "In 5s": 0.024, "In 5p": 0.27}}, "ground_state": {"method": "r²SCAN", "program": "our DFT code", "energy_above_hull_meV_per_atom": 1, "magnetic_order": "antiferromagnetic", "kind_of_order_is_decided_in_this_method": false}, "notes_on_the_results": {"notes": ["Within 1.5 eV of the Fermi level the density of states, per eV and atom and averaged over about 0.1 eV, is highest (1.59) at −1.20 eV. Within 1.5 eV of the Fermi level it is lowest (0.65) at +1.05 eV.", "The remaining notes are on the crystal's structure and ground state.", "The magnetic order is undecided, since the lowest states are too close to rank with confidence. Only some starts reach its moments, and DFT often gives such a metal moments that the real one lacks, so this one's may not be real."]}, "run_times": {"this_property": ["Our DFT code, r²SCAN single point with density of states (12 atoms, 245 k-points, 1,440-point k-mesh for the density of states, spin-polarised): 2.0 min on 16 vCPUs (AMD EPYC)."]}}